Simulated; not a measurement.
{"formula": "Sr3Ga2Sn4", "space_group": "C2/m", "property": "Bader charges", "method": {"name": "r²SCAN, with Bader's analysis of the density", "program": "our DFT code", "known_error": "In our tests on over 100 crystals, our DFT code's and VASP's mean charges of an element differed by 0.01 e in the median, and by about 0.3 e at most, in perchlorates, where our DFT code's match a calculation with all the electrons."}, "notes": ["A Bader charge is not an oxidation state: in a salt it's usually smaller, and in an alloy it also counts how the atoms share the space.", "Our own script averages the atoms' charges, and gives any maximum of the density on a bond between two like atoms of a non-metal or metalloid to those atoms.", "Electrons between the atoms, as in an electride, count as an atom's unless the density has a maximum there.", "The values leave out spin–orbit coupling."], "structure": {"cell": {"a": 12.948, "b": 4.542, "c": 9.547, "beta": 108.19}, "sites": [["Sr", "2a", 0, 0, 0], ["Sr", "4i", 0.3811, 0, 0.3155], ["Ga", "4i", 0.2919, 0, 0.6491], ["Sn", "4i", 0.1006, 0, 0.3872], ["Sn", "4i", 0.2967, 0, 0.9444]], "relaxed_in": "r²SCAN", "starting_structure": "a calculated one from the Alexandria database"}, "values": {"mean_charges_e": {"Sr": 1.36, "Ga": -0.26, "Sn": -0.89}, "mean_basin_volumes_Å3": {"Sr": 21.5, "Ga": 23.3, "Sn": 38.9}}, "ground_state": {"method": "r²SCAN", "program": "our DFT code", "energy_above_hull_meV_per_atom": 45, "magnetic_order": "none"}, "run_times": {"this_property": ["Our DFT code, r²SCAN single point with Bader charges (9 atoms, 392 k-points): 13 s on 16 vCPUs (AMD EPYC)."]}}